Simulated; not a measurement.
{"step": "SiI2N(C(CH3)(NCH3))(CH3)* → Me-amd* + SiI2*", "abbreviations": {"Me-amd": "N,N'-dimethylacetamidinate, C4H9N2"}, "face": "δ-Ni₂Si(100)", "about": "Part of a network of reactions for the thermal atomic layer deposition of Ni2Si on itself. The slab was cut from the crystal at rev-vdW-DF2's lattice (a = 5.016, b = 3.715, c = 7.040 Å), and is 6.9 Å thick, with its lowest 44% of atoms held and Ni outermost. In rev-vdW-DF2 it had the lowest surface energy, by only 1 to 3%, of 57 endings of 9 low-index faces that aren't polar, each in its smallest cell, at chemical potentials midway between those of the film's equilibria with its two neighbouring solids. In rev-vdW-DF2's tests of this slab with Cl, CO and an adatom, a finer k-mesh than the energies' moved an energy of adsorption by up to 0.007 eV (0.5%), a wider cell (where the site was the same) by 0.009 eV (0.7%), and more held layers by 0.07 eV (5.0%), where the percentages are of those energies' mean size. The film is taken to be this form of the crystal, though it may grow in another, or be amorphous.", "method": "Plane-wave PAW DFT in our DFT code. rev-vdW-DF2 made the structures and vibrations, from starts that learned potentials proposed, and r²SCAN+rVV10, optB88-vdW and RPBE are single points on those structures. optB88-vdW is close kin to rev-vdW-DF2, so their agreement shows little, and RPBE has no dispersion, so it binds large fragments too weakly. A star marks what is adsorbed. Each fragment is alone in its cell on a clean face, where a film that grows is crowded and rough. Energies are electronic, with no zero-point energy unless they say so. The slab is Ni48Si24, with its lowest 32 atoms held, in a cell of 1.05 nm² by 25 Å, with a dipole correction. Its k-mesh is 2×2 shifted for structures and 3×3 for energies, which are extrapolated from a Gaussian smearing of 0.2 eV. Each energy had a search for lower electronic states. rev-vdW-DF2's also tested for a magnet, and the other methods have spin only where it found one. Wavenumbers are with the slab held still, so by the reduced mass the stretch of a bond to one of its atoms is too low, by up to about half where that atom is much the lighter. Reactants and products are each at their lowest found, and apart, from runs that aren't among those timed here. Atoms count as bonded within 1.22 times the sum of their covalent radii plus 0.1 Å, and hollows of different stacking aren't told apart.", "search": "The learned potential PET-MAD began 18 scans and 40 guesses with the bonds half made, and refined the lowest, which it also tried at 24 other places. Another learned potential climbed from 32 copies of the lowest tops. DFT tried 1 of the lowest paths, and a lower one may exist. Moves between sites and conformers are taken to be faster than the step. One calculator jumped between all these structures, which is the likely cause of any warning on its trajectory's energy.", "known_errors": ["Against 15 barriers of small molecules on Ru, Rh, Ir and NiAl, derived from measurements (three are those of functionals that match molecular beams, one of them RPBE), the mean absolute error was 0.41 eV (46% of the mean size) in rev-vdW-DF2, 0.50 (55%) in r²SCAN+rVV10, 0.35 (39%) in optB88-vdW and 0.16 (18%) in RPBE. On average rev-vdW-DF2 put the 7 from the gas 0.56 eV (77%) too low, the 5 splittings on the surface 0.29 eV (31%) too low and the 3 recombinations 0.28 eV (22%) too high. In rev-vdW-DF2, 29 differences between them of over 0.2 eV (0.87 on average) were 58% off, and 86% had the right sign. So rev-vdW-DF2 missed our pass mark (0.2 eV and 25%, with differences under 50% off and 85% right in sign). RPBE met it. Trends between faces are barely tested. No measured case had a halogen, a precursor or a large ligand, or was on Mo or a silicide.", "A random 162 steps were searched again on PET-MAD alone, about three times as hard and from another seed. In rev-vdW-DF2 its top was over 0.1 eV lower (about 14% of a typical barrier) in 24, and that much higher in 11. Only 10 of the lower ones were converged saddles that lead to the products, and those were at most 0.5 eV lower.", "As a test of the program alone, VASP made r²SCAN+rVV10 single points on the same structures for 1099 steps of smaller fragments without spin. Its barriers differed from our DFT code's by a mean 0.004 eV (0.6% of their mean size), and by at most 0.03."], "outcome": "The top is a saddle that was converged on DFT's forces, with a negative curvature along its mode. DFT relaxations from its two sides gave the structures before and after it. Those could stop at 0.05 eV/Å, so either may be a shelf and no true minimum.", "top_above_the_reactants_eV": {"rev-vdW-DF2": 0.21, "r²SCAN+rVV10": 0.26, "optB88-vdW": 0.21, "RPBE": 0.18, "range": "0.08 eV, 37% of their mean size (0.05 eV without RPBE)"}, "reaction_energy_eV": {"rev-vdW-DF2": -0.5, "r²SCAN+rVV10": -0.44, "optB88-vdW": -0.43, "RPBE": -0.41, "range": "0.09 eV, 20% of their mean size (0.07 eV without RPBE)", "signs": "agree"}, "rates": {"about": "By transition-state theory, at kT/h over the highest in free energy of the top and the two sides, with no tunnelling, diffusion or count of equivalent paths. Where two fragments meet, a constant is per site, and is to be multiplied by both coverages. The adsorbate's atoms vibrate harmonically on a rigid slab, with imaginary modes and those under 50 cm⁻¹ raised to that, which understates the entropy of what is loosely bound.", "°C": [200, 300, 400], "forward": {"rev-vdW-DF2_zero_point_change_to_the_top_eV": -0.03, "rev-vdW-DF2_prefactor_over_the_top_at_300_°C_per_s": "1.1e+13", "log10_rate_constant_per_s": {"rev-vdW-DF2": [11.1, 11.4, 11.7], "r²SCAN+rVV10": [10.5, 11.0, 11.3], "optB88-vdW": [11.0, 11.4, 11.7], "RPBE": [11.4, 11.7, 11.9], "range": [0.9, 0.7, 0.6], "range_without_RPBE": [0.6, 0.4, 0.4]}}, "backward": {"rev-vdW-DF2_zero_point_change_to_the_top_eV": 0.0, "rev-vdW-DF2_prefactor_over_the_top_at_300_°C_per_s": "1.0e+12", "log10_rate_constant_per_s": {"rev-vdW-DF2": [4.5, 5.8, 6.7], "r²SCAN+rVV10": [4.5, 5.8, 6.7], "optB88-vdW": [5.2, 6.3, 7.2], "RPBE": [5.7, 6.8, 7.6], "range": [1.2, 1.0, 0.9], "range_without_RPBE": [0.7, 0.5, 0.5]}}}, "in_rev-vdW-DF2": {"apart": {"SiI2N(C(CH3)(NCH3))(CH3)*": "N to 1 Ni (×2); Si to 2 Ni; I to 2 Ni", "Me-amd*": "N to 1 Ni; N to 1 Si", "SiI2*": "I to 2 Ni (×2); Si to 2 Ni and 1 Si"}, "along_the_path": {"before": {"eV_against_the_top_on_the_structures_mesh": -0.21, "parting_N11–Si16_Å": 1.91, "bonded": "N to 1 Ni (×2); Si to 2 Ni; I to 2 Ni"}, "top": {"eV_against_the_top_on_the_structures_mesh": 0.0, "parting_N11–Si16_Å": 2.42, "bonded": "N to 1 Ni (×2); Si to 2 Ni; I to 2 Ni"}, "after": {"eV_against_the_top_on_the_structures_mesh": -0.12, "parting_N11–Si16_Å": 2.99, "bonded": "N to 1 Ni (×2); Si to 2 Ni and 1 Si; I to 2 Ni"}}, "at_the_top": {"bonds_to_the_slab_Å": {"N5–Ni(s)": [1.94], "N11–Ni(s)": [1.95], "Si16–Ni(s)": [2.17, 2.28], "I18–Ni(s)": [2.61, 2.67]}, "own_bonds_Å": {"C1–N5": 1.47, "N5–C6": 1.32, "C6–C7": 1.51, "C6–N11": 1.37, "N11–C12": 1.48, "Si16–I17": 2.52, "Si16–I18": 2.85}, "bader_charge_e": -0.18, "bader_charges_e": {"C1": 0.31, "N5": -1.09, "C6": 0.99, "C7": 0.02, "N11": -1.09, "C12": 0.31, "Si16": 0.91, "I17": -0.43, "I18": -0.26}, "work_function_eV": {"clean": 4.95, "with_it": 4.1}, "d_band_centre_of_the_bonded_atoms_when_clean_eV": -1.46, "largest_move_of_a_slab_atom_Å": 0.44, "wavenumbers_cm-1": "104i 27 37 49 59 66 86 92 103 118 135 142 190 204 211 228 258 269 319 365 403 461 509 564 625 809 959 996 1011 1064 1082 1099 1101 1134 1297 1347 1375 1399 1411 1422 1434 1441 1448 1462 1483 2903 2905 2944 2963 2966 3011 3020 3026 3083", "structure_Å": "C1 0.00 0.00 2.77; H2 -0.74 -0.59 3.34; H3 -0.55 0.68 2.11; H4 0.58 0.62 3.47; N5 0.88 -0.85 1.95; C6 1.53 -1.82 2.57; C7 1.27 -2.04 4.05; H8 2.04 -2.64 4.52; H9 1.23 -1.07 4.57; H10 0.29 -2.54 4.20; N11 2.42 -2.66 1.96; C12 2.70 -3.95 2.64; H13 1.76 -4.47 2.87; H14 3.29 -3.83 3.56; H15 3.28 -4.58 1.95; Si16 4.58 -1.70 1.44; I17 4.63 -0.31 3.54; I18 6.50 -3.71 2.06; Ni(s) 0.59 -0.33 0.10; Ni(s) 3.02 -2.68 0.10; Ni(s) 4.89 -0.94 -0.57; Ni(s) 7.55 -3.45 -0.38; Ni(s) 5.81 -5.24 0.06"}}, "doubts": ["Some of these results are doubtful; see the notes after them."], "notes_on_the_results": {"doubts": ["SiI2* is 0.12 eV higher in rev-vdW-DF2 in the lowest pose found with no bond past the usual limit."]}, "run_times": ["a search for a fragment's poses with the learned potential PET-MAD (90 atoms): 1,326 s on 16 vCPUs (Intel Xeon).", "a search for a step's saddles with the learned potential PET-MAD (90 atoms): 798 s on 16 vCPUs (AMD EPYC).", "rev-vdW-DF2 search for a saddle and its ends in our DFT code, with the learned potential PET-MAD choosing the steps (90 atoms): 1,594 s on 16 vCPUs (Intel Xeon).", "rev-vdW-DF2 relaxation of a slab in our DFT code (72 atoms): 23 s on 16 vCPUs (AMD EPYC).", "rev-vdW-DF2 single point on a slab in our DFT code, with a search for lower electronic states, 3 runs (72 to 90 atoms): 17 to 261 s each on 16 vCPUs (AMD EPYC).", "r²SCAN+rVV10 single point on a slab in our DFT code, with a search for lower electronic states, 2 runs (72 to 90 atoms): 100 to 271 s each on 16 vCPUs (AMD EPYC).", "optB88-vdW single point on a slab in our DFT code, with a search for lower electronic states, 2 runs (72 to 90 atoms): 37 to 125 s each on 16 vCPUs (AMD EPYC, Intel Xeon).", "RPBE single point on a slab in our DFT code, with a search for lower electronic states, 2 runs (72 to 90 atoms): 30 to 56 s each on 16 vCPUs (AMD EPYC, Intel Xeon).", "searches for saddles and their ends with a learned potential, and not DFT (90 atoms): 47 s on one shared H100.", "rev-vdW-DF2 force constants of an adsorbate by finite differences in our DFT code, 3 runs (90 atoms): 509 to 1,480 s each on 16 vCPUs (AMD EPYC, Intel Xeon)."]}